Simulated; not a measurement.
{"series": "on AlN(10-10), with one NH₂ on each top Al and one H on each top N: AlEt₃ monomer loses one Et after another, the first as it arrives from the gas", "what_changes": "the number of ligands already lost", "about": "These values are gathered from the members' own records, and the series may have further members that aren't given here. A pair of members is compared in the methods that have both. The methods disagree on it if two put it in opposite orders, each by more than any stated margin, and it's otherwise too close to tell if one is within that margin. Signs are counted likewise. A percentage is null where the mean size is within the margin. Agreement between methods doesn't show that they're right.", "quantities": [{"quantity": "the barrier from the lowest earlier minimum on the surface to the saddle, in eV", "methods_and_checks": ["Plane-wave PAW DFT on slabs in the DFT code, with no zero-point terms. A learned potential proposed the structures, r²SCAN+rVV10 converged them, and any other method is a single point on those. This sort of step missed our check against measurements. Against 4 measured apparent activation energies, of silanes with silica's OH and of water with Al–CH₃, with zero-point terms added, r²SCAN+rVV10 was off by 0.27 eV on average (31% of their mean size), and too low in 2. On the same structures the error was 0.26 eV (30%) in HSE06-D3(BJ), 0.28 eV (33%) in rev-vdW-DF2, 0.48 eV (56%) in RPBE. Of 5 differences over 0.3 eV between those cases, r²SCAN+rVV10 had the right sign in 3, and was off by 0.45 eV (55%) on average. One reference was measured in supercritical CO₂, and one is our slope through two measured rates. No barrier of a metal precursor, or on a nitride, was checked. As a rough test of energies, one molecule's ligand exchanges in r²SCAN+rVV10 released this share of a whole cycle's measured heat, which includes the film's condensation: 72% for Al₂O₃. RPBE has no dispersion term, so can put a state that dispersion binds, as it does a large adsorbed molecule, far too high. The methods' agreement is therefore also counted without it."], "members": [{"member": "0", "r²SCAN+rVV10": 1.06, "HSE06-D3(BJ)": 1.11, "rev-vdW-DF2": 1.09, "RPBE": 1.32, "ωB97M-V": 1.2}, {"member": "1", "note": "Its own record lists a doubt. Its path starts with a bond already parted, so its barrier may be only a later part's.", "r²SCAN+rVV10": 1.35, "HSE06-D3(BJ)": 1.44, "rev-vdW-DF2": 1.29, "RPBE": 1.33, "ωB97M-V": 1.54}], "agreement": {"margin": 0.03, "all methods but RPBE": {"on_each_member's_sign": {"agree": 2, "disagree": 0}, "on_each_pair's_order": {"agree": 1, "disagree": 0}}, "all methods": {"on_each_member's_sign": {"agree": 2, "disagree": 0}, "on_each_pair's_order": {"agree": 0, "disagree": 0, "too_close_to_tell": 1}}, "HSE06-D3(BJ) against r²SCAN+rVV10": {"on_each_member's_sign": {"agree": 2, "disagree": 0}, "on_each_pair's_order": {"agree": 1, "disagree": 0}, "mean_difference": 0.07, "mean_absolute_difference_as_percent_of_the_mean_size": 5.8, "mean_absolute_difference_in_changes_between_members_as_percent_of_their_mean_size": 13.8}, "rev-vdW-DF2 against r²SCAN+rVV10": {"on_each_member's_sign": {"agree": 2, "disagree": 0}, "on_each_pair's_order": {"agree": 1, "disagree": 0}, "mean_difference": -0.015, "mean_absolute_difference_as_percent_of_the_mean_size": 3.7, "mean_absolute_difference_in_changes_between_members_as_percent_of_their_mean_size": 31.0}, "ωB97M-V against r²SCAN+rVV10": {"on_each_member's_sign": {"agree": 2, "disagree": 0}, "on_each_pair's_order": {"agree": 1, "disagree": 0}, "mean_difference": 0.165, "mean_absolute_difference_as_percent_of_the_mean_size": 13.7, "mean_absolute_difference_in_changes_between_members_as_percent_of_their_mean_size": 17.2}, "RPBE against r²SCAN+rVV10": {"on_each_member's_sign": {"agree": 2, "disagree": 0}, "on_each_pair's_order": {"agree": 0, "disagree": 0, "too_close_to_tell": 1}, "mean_difference": 0.12, "mean_absolute_difference_as_percent_of_the_mean_size": 11.6, "mean_absolute_difference_in_changes_between_members_as_percent_of_their_mean_size": 96.6}}}, {"quantity": "the largest rise on the whole way from the reactants to the products, any desorption included, in eV", "methods_and_checks": ["Plane-wave PAW DFT on slabs in the DFT code, with no zero-point terms. A learned potential proposed the structures, r²SCAN+rVV10 converged them, and any other method is a single point on those. This sort of step missed our check against measurements. Against 4 measured apparent activation energies, of silanes with silica's OH and of water with Al–CH₃, with zero-point terms added, r²SCAN+rVV10 was off by 0.27 eV on average (31% of their mean size), and too low in 2. On the same structures the error was 0.26 eV (30%) in HSE06-D3(BJ), 0.28 eV (33%) in rev-vdW-DF2, 0.48 eV (56%) in RPBE. Of 5 differences over 0.3 eV between those cases, r²SCAN+rVV10 had the right sign in 3, and was off by 0.45 eV (55%) on average. One reference was measured in supercritical CO₂, and one is our slope through two measured rates. No barrier of a metal precursor, or on a nitride, was checked. As a rough test of energies, one molecule's ligand exchanges in r²SCAN+rVV10 released this share of a whole cycle's measured heat, which includes the film's condensation: 72% for Al₂O₃. RPBE has no dispersion term, so can put a state that dispersion binds, as it does a large adsorbed molecule, far too high. The methods' agreement is therefore also counted without it."], "members": [{"member": "0", "r²SCAN+rVV10": 1.06, "HSE06-D3(BJ)": 1.11, "rev-vdW-DF2": 1.09, "RPBE": 1.32, "ωB97M-V": 1.2}, {"member": "1", "note": "Its own record lists a doubt. Its path starts with a bond already parted, so its barrier may be only a later part's.", "r²SCAN+rVV10": 1.35, "HSE06-D3(BJ)": 1.44, "rev-vdW-DF2": 1.29, "RPBE": 1.33, "ωB97M-V": 1.54}], "agreement": {"margin": 0.03, "all methods but RPBE": {"on_each_member's_sign": {"agree": 2, "disagree": 0}, "on_each_pair's_order": {"agree": 1, "disagree": 0}}, "all methods": {"on_each_member's_sign": {"agree": 2, "disagree": 0}, "on_each_pair's_order": {"agree": 0, "disagree": 0, "too_close_to_tell": 1}}, "HSE06-D3(BJ) against r²SCAN+rVV10": {"on_each_member's_sign": {"agree": 2, "disagree": 0}, "on_each_pair's_order": {"agree": 1, "disagree": 0}, "mean_difference": 0.07, "mean_absolute_difference_as_percent_of_the_mean_size": 5.8, "mean_absolute_difference_in_changes_between_members_as_percent_of_their_mean_size": 13.8}, "rev-vdW-DF2 against r²SCAN+rVV10": {"on_each_member's_sign": {"agree": 2, "disagree": 0}, "on_each_pair's_order": {"agree": 1, "disagree": 0}, "mean_difference": -0.015, "mean_absolute_difference_as_percent_of_the_mean_size": 3.7, "mean_absolute_difference_in_changes_between_members_as_percent_of_their_mean_size": 31.0}, "ωB97M-V against r²SCAN+rVV10": {"on_each_member's_sign": {"agree": 2, "disagree": 0}, "on_each_pair's_order": {"agree": 1, "disagree": 0}, "mean_difference": 0.165, "mean_absolute_difference_as_percent_of_the_mean_size": 13.7, "mean_absolute_difference_in_changes_between_members_as_percent_of_their_mean_size": 17.2}, "RPBE against r²SCAN+rVV10": {"on_each_member's_sign": {"agree": 2, "disagree": 0}, "on_each_pair's_order": {"agree": 0, "disagree": 0, "too_close_to_tell": 1}, "mean_difference": 0.12, "mean_absolute_difference_as_percent_of_the_mean_size": 11.6, "mean_absolute_difference_in_changes_between_members_as_percent_of_their_mean_size": 96.6}}}, {"quantity": "the reaction energy, in eV", "methods_and_checks": ["Plane-wave PAW DFT on slabs in the DFT code, with no zero-point terms. A learned potential proposed the structures, r²SCAN+rVV10 converged them, and any other method is a single point on those. This sort of step missed our check against measurements. Against 4 measured apparent activation energies, of silanes with silica's OH and of water with Al–CH₃, with zero-point terms added, r²SCAN+rVV10 was off by 0.27 eV on average (31% of their mean size), and too low in 2. On the same structures the error was 0.26 eV (30%) in HSE06-D3(BJ), 0.28 eV (33%) in rev-vdW-DF2, 0.48 eV (56%) in RPBE. Of 5 differences over 0.3 eV between those cases, r²SCAN+rVV10 had the right sign in 3, and was off by 0.45 eV (55%) on average. One reference was measured in supercritical CO₂, and one is our slope through two measured rates. No barrier of a metal precursor, or on a nitride, was checked. As a rough test of energies, one molecule's ligand exchanges in r²SCAN+rVV10 released this share of a whole cycle's measured heat, which includes the film's condensation: 72% for Al₂O₃. RPBE has no dispersion term, so can put a state that dispersion binds, as it does a large adsorbed molecule, far too high. The methods' agreement is therefore also counted without it."], "members": [{"member": "0", "r²SCAN+rVV10": -2.7, "HSE06-D3(BJ)": -2.8, "rev-vdW-DF2": -2.42, "RPBE": -1.25, "ωB97M-V": -2.72}, {"member": "1", "note": "Its own record lists a doubt. Its path starts with a bond already parted, so its barrier may be only a later part's.", "r²SCAN+rVV10": 0.18, "HSE06-D3(BJ)": 0.21, "rev-vdW-DF2": 0.02, "RPBE": -0.74, "ωB97M-V": 0.23}], "agreement": {"margin": 0.03, "all methods but RPBE": {"on_each_member's_sign": {"agree": 1, "disagree": 0, "too_close_to_tell": 1}, "on_each_pair's_order": {"agree": 1, "disagree": 0}}, "all methods": {"on_each_member's_sign": {"agree": 1, "disagree": 1}, "on_each_pair's_order": {"agree": 1, "disagree": 0}}, "HSE06-D3(BJ) against r²SCAN+rVV10": {"on_each_member's_sign": {"agree": 2, "disagree": 0}, "on_each_pair's_order": {"agree": 1, "disagree": 0}, "mean_difference": -0.035, "mean_absolute_difference_as_percent_of_the_mean_size": 4.5, "mean_absolute_difference_in_changes_between_members_as_percent_of_their_mean_size": 4.5}, "rev-vdW-DF2 against r²SCAN+rVV10": {"on_each_member's_sign": {"agree": 1, "disagree": 0, "too_close_to_tell": 1}, "on_each_pair's_order": {"agree": 1, "disagree": 0}, "mean_difference": 0.06, "mean_absolute_difference_as_percent_of_the_mean_size": 15.3, "mean_absolute_difference_in_changes_between_members_as_percent_of_their_mean_size": 15.3}, "ωB97M-V against r²SCAN+rVV10": {"on_each_member's_sign": {"agree": 2, "disagree": 0}, "on_each_pair's_order": {"agree": 1, "disagree": 0}, "mean_difference": 0.015, "mean_absolute_difference_as_percent_of_the_mean_size": 2.4, "mean_absolute_difference_in_changes_between_members_as_percent_of_their_mean_size": 2.4}, "RPBE against r²SCAN+rVV10": {"on_each_member's_sign": {"agree": 1, "disagree": 1}, "on_each_pair's_order": {"agree": 1, "disagree": 0}, "mean_difference": 0.265, "mean_absolute_difference_as_percent_of_the_mean_size": 82.3, "mean_absolute_difference_in_changes_between_members_as_percent_of_their_mean_size": 82.3}}}]}